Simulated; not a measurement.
{"formula": "V3SeBr7", "space_group": "Cm", "property": "magnetic ground state among collinear orders", "method": {"name": "r²SCAN+U+rVV10 (U = 1 eV on V)", "program": "dft", "known_error": "On oxides and halides with a U in our tests, it told rightly whether a magnet has a net moment or is an antiferromagnet in 158 of 184, missed measured ordered moments by 0.3 μB on average, and gave an order to 10 of 11 that really have none. Its competing phases and elements may have used any of our builds. Put on one zero, their energies agreed within 0.13 meV per atom in nine of ten, but about one magnetic run in fifty ended in another state."}, "notes": ["The moments are spins alone, and a site's is that within a sphere whose radius is about 0.4 of its atom's shortest bond.", "A label such as V2 counts that element's sites, in the structure's order.", "In our tests on five chlorides and bromides, the gap in r²SCAN with a U was up to 1.5 eV too narrow.", "With a U, an order of the d orbitals can distort a crystal far more than it really does."], "caution": "Some of these results are doubtful; see the notes after them.", "structure": {"cell": {"a": 12.929, "b": 7.296, "c": 6.07, "beta": 90.46}, "sites": [["V", "2a", 0, 0, 0], ["V", "4b", 0.2462, 0.239, 0.9969], ["Se", "2a", 0.163, 0, 0.7663], ["Br", "2a", 0.3271, 0, 0.249], ["Br", "2a", 0.6674, 0, 0.7711], ["Br", "2a", 0.8305, 0, 0.2482], ["Br", "4b", 0.083, 0.2431, 0.2396], ["Br", "4b", 0.4129, 0.2541, 0.7712]], "relaxed_in": "r²SCAN+U+rVV10 (U = 1 eV on V)", "starting_structure": "a calculated one, made by putting other elements into a structure from the Materials Project or the Crystallography Open Database and relaxing it with the learned potential PET-OMat"}, "values": {"magnetic_order": "ferromagnetic", "kind_of_order_is_decided_in_this_method": false, "net_moment_μB_per_formula_unit": 6.0, "magnetisation_T": 0.24, "site_moments_μB": {"V2": 1.86, "V1": 1.89, "Se": -0.11, "Br5": -0.04, "Br2": -0.04, "Br4": -0.04, "Br1": -0.04}, "list_of_orders": [{"order": "parallel spins", "energy_meV_per_magnetic_atom": 0}, {"order": "spins opposed in none of the V–V pairs at 3.58 Å, none at 3.80 Å and all at 6.07 Å", "energy_meV_per_magnetic_atom": 0.6}, {"order": "spins opposed in none of the V–V pairs at 3.58 Å, 2/3 at 3.80 Å and none at 6.07 Å", "energy_meV_per_magnetic_atom": 1.1}, {"order": "spins opposed in none of the V–V pairs at 3.58 Å, 2/3 at 3.80 Å and all at 6.07 Å", "energy_meV_per_magnetic_atom": 1.5}]}, "ground_state": {"method": "r²SCAN+U+rVV10", "program": "dft", "energy_above_hull_meV_per_atom": 57}, "notes_on_the_results": {"notes": ["By their coarse meshes of k-points, the list's energies can be several meV off.", "The crystal's relaxation began in space group P3m1 with 11 atoms in the primitive cell, and didn't keep that symmetry.", "The magnetic order is undecided, since an order that lay near or below parallel spins in rougher runs has no final run on this structure. The values are for the lowest that has one.", "This is the lowest state found from 16 collinear starts. The list's distances and energies, per V, are from rougher runs with fewer k-points, on the structure to which parallel spins first relaxed. With the two compared states relaxed and with the full k-points, the best other state (spins opposed in 2/3 of the pairs at 3.58 Å, none at 3.80 Å and none at 6.07 Å) lies 3.4 meV per V higher. The list leaves out further states, from +3.2 up.", "Parallel spins gain 7.2 meV per V by a distortion that changes the crystal's symmetry, to which an opposed order led.", "Another order, which lay 0.6 meV per V above parallel spins in the rougher runs, has no final run on this state's structure. So their lead may be smaller.", "The electrons with a U may settle in several states, and this is the lowest that a search found in this cell. The orbitals with a U have less symmetry than the starting structure, and the atoms were free to follow."]}}